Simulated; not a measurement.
{"formula": "MnCoCuGa", "space_group": "F-43m", "property": "orbital make-up of the electronic states", "method": {"name": "r²SCAN, with Löwdin's projections of the states", "program": "our DFT code", "known_error": "In our tests on 61 crystals, our DFT code and VASP agreed within 0.05 eV on a centre and 1 point on a share nine times in ten, but another choice of orbitals often changes a share by 10 to 60% of itself, and typically moves a centre by 0.1 eV, or by 0.3 for an early metal's d and 0.7 for a metal's p."}, "notes": ["Our DFT code projects the states on free atoms' orbitals, made orthogonal by Löwdin's method, and our own script averages over energy, so counts and shares are approximate.", "A shell's centre is the mean energy of the middle 80% of its filled states, over all its element's atoms, and its marks are the means around their 10% and 90% points. Its count includes its share of the bonds, so a formally empty shell has one too.", "Energies are from the Fermi level, and states are counted down to −12 eV, or −17 for Ga 4s and Ga 4p. A shell may have gaps between its marks, so its centre is a mean and needn't be a level. Weight in a distant band can pull a mark far out, and the centre too.", "Densities of states are of both spins, and are converged to about 5%, except beside narrow peaks and in dips. Those at the Fermi level are averaged over about 0.1 eV, so beside a steep edge they take in its tail.", "The rest of the states lies in shells that aren't named, such as most elements' outer s, or in no orbital, as between the atoms. Most metals' empty p shells aren't projected on, so their neighbours' counts and shares take in part of that weight.", "The remaining notes are on the crystal's structure and ground state.", "r²SCAN puts the magnetic metals Cr, Fe and Co too low in energy beside many of their compounds, so one that has been made can seem unstable, most of all where that element is among its competing phases.", "r²SCAN can give a metal moments that are too large, or that the real one lacks, and can choose the wrong order."], "values": {"filled_shells": {"Mn 3d": {"electrons_per_atom": 5.7, "centre_eV": -2.88, "lower_mark_eV": -4.9, "upper_mark_eV": -1.2}, "Co 3d": {"electrons_per_atom": 7.8, "centre_eV": -2.49, "lower_mark_eV": -4.5, "upper_mark_eV": -1.3}, "Cu 3d": {"electrons_per_atom": 9.7, "centre_eV": -3.93, "lower_mark_eV": -4.9, "upper_mark_eV": -2.6}, "Ga 4s": {"electrons_per_atom": 1.3, "centre_eV": -7.72, "lower_mark_eV": -9.8, "upper_mark_eV": -2.7}, "Ga 4p": {"electrons_per_atom": 3.0, "centre_eV": -3.99, "lower_mark_eV": -6.8, "upper_mark_eV": -1.1}}, "states_at_the_fermi_level_per_eV_per_atom": 0.39, "mean_states_per_eV_per_atom_in_ranges_from_the_fermi_level": {"−1.5 to 0 eV": 0.55, "−0.3 to 0 eV": 0.33, "0 to 0.3 eV": 0.46, "0 to 1.5 eV": 0.41}, "shares_at_the_fermi_level_percent": {"Co 3d": 30, "Mn 3d": 26, "Ga 4p": 17, "Cu 3d": 8, "Ga 4s": 3, "the rest": 16}, "states_at_the_fermi_level_per_eV_per_atom_of_its_element": {"Mn 3d": 0.4, "Co 3d": 0.46, "Cu 3d": 0.13, "Ga 4s": 0.051, "Ga 4p": 0.26}}, "structure": {"cell": {"a": 5.857}, "sites": [["Mn", "4a", 0, 0, 0], ["Co", "4c", 0.25, 0.25, 0.25], ["Cu", "4d", 0.75, 0.75, 0.75], ["Ga", "4b", 0.5, 0.5, 0.5]], "relaxed_in": "r²SCAN", "starting_structure": "a calculated one from the Open Quantum Materials Database"}, "ground_state": {"method": "r²SCAN", "program": "our DFT code", "energy_above_hull_meV_per_atom": 34, "magnetic_order": "ferromagnetic"}, "notes_on_the_results": {"notes": ["Within 1.5 eV of the Fermi level the density of states, per eV and atom and averaged over about 0.1 eV, is highest (1.43) at −1.45 eV. Within 1.5 eV of the Fermi level it is lowest (0.10) at +1.45 eV."]}, "run_times": {"this_property": ["Our DFT code, r²SCAN single point with density of states (4 atoms, 11×11×11 k-mesh, 19×19×19 k-mesh for the density of states, spin-polarised): 51 s on 4 vCPUs (AMD EPYC)."]}}